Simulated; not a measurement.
{"step": "cyclo[CCHCHCHCH]* → cyclo[CCCHCHCH]* + H*", "face": "CoSi(100)", "about": "Part of a network of reactions for the thermal atomic layer deposition of CoSi on itself. The slab was cut from the crystal at rev-vdW-DF2's lattice (a = 4.419 Å), and is 7.5 Å thick, with its lowest 50% of atoms held and Co and Si outermost. In rev-vdW-DF2 it had the lowest surface energy, by only 1 to 3%, of 29 endings of 6 low-index faces that aren't polar, each in its smallest cell, at chemical potentials midway between those of the film's equilibria with its two neighbouring solids. In rev-vdW-DF2's tests of this slab with Cl, CO and an adatom, a finer k-mesh than the energies' moved an energy of adsorption by up to 0.008 eV (0.5%), a wider cell (where the site was the same) by 0.005 eV (0.3%), and more held layers by 0.01 eV (0.7%), where the percentages are of those energies' mean size. The clean slab has no moment in rev-vdW-DF2, but r²SCAN+rVV10 has a magnetic state that is 20 meV an atom lower, which isn't used.", "method": "Plane-wave PAW DFT in our DFT code. rev-vdW-DF2 made the structures and vibrations, from starts that learned potentials proposed, and r²SCAN+rVV10, optB88-vdW and RPBE are single points on those structures. optB88-vdW is close kin to rev-vdW-DF2, so their agreement shows little, and RPBE has no dispersion, so it binds large fragments too weakly. A star marks what is adsorbed. Each fragment is alone in its cell on a clean face, where a film that grows is crowded and rough. Energies are electronic, with no zero-point energy unless they say so. The slab is Co48Si48, with its lowest 48 atoms held, in a cell of 1.17 nm² by 25 Å, with a dipole correction. Its k-mesh is 2×2 shifted for structures and 3×3 for energies, which are extrapolated from a Gaussian smearing of 0.2 eV. Each energy had a search for lower electronic states. rev-vdW-DF2's also tested for a magnet, and the other methods have spin only where it found one. Wavenumbers are with the slab held still, so by the reduced mass the stretch of a bond to one of its atoms is too low, by up to about half where that atom is much the lighter. Reactants and products are each at their lowest found, and apart, from runs that aren't among those timed here. Atoms count as bonded within 1.22 times the sum of their covalent radii plus 0.1 Å, and hollows of different stacking aren't told apart.", "search": "The learned potential PET-MAD began 18 scans and 40 guesses with the bonds half made, and refined the lowest, which it also tried at 24 other places. Another learned potential climbed from 32 copies of the lowest tops. DFT tried 2 of the lowest paths, and a lower one may exist. Moves between sites and conformers are taken to be faster than the step. One calculator jumped between all these structures, which is the likely cause of any warning on its trajectory's energy.", "known_errors": ["Against 15 barriers of small molecules on Ru, Rh, Ir and NiAl, derived from measurements (three are those of functionals that match molecular beams, one of them RPBE), the mean absolute error was 0.41 eV (46% of the mean size) in rev-vdW-DF2, 0.50 (55%) in r²SCAN+rVV10, 0.35 (39%) in optB88-vdW and 0.16 (18%) in RPBE. On average rev-vdW-DF2 put the 7 from the gas 0.56 eV (77%) too low, the 5 splittings on the surface 0.29 eV (31%) too low and the 3 recombinations 0.28 eV (22%) too high. In rev-vdW-DF2, 29 differences between them of over 0.2 eV (0.87 on average) were 58% off, and 86% had the right sign. So rev-vdW-DF2 missed our pass mark (0.2 eV and 25%, with differences under 50% off and 85% right in sign). RPBE met it. Trends between faces are barely tested. No measured case had a halogen, a precursor or a large ligand, or was on Mo or a silicide.", "A random 162 steps were searched again on PET-MAD alone, about three times as hard and from another seed. In rev-vdW-DF2 its top was over 0.1 eV lower (about 14% of a typical barrier) in 24, and that much higher in 11. Only 10 of the lower ones were converged saddles that lead to the products, and those were at most 0.5 eV lower.", "As a test of the program alone, VASP made r²SCAN+rVV10 single points on the same structures for 1099 steps of smaller fragments without spin. Its barriers differed from our DFT code's by a mean 0.004 eV (0.6% of their mean size), and by at most 0.03."], "outcome": "The top is a saddle that was converged on DFT's forces, with a negative curvature along its mode. DFT relaxations from its two sides gave the structures before and after it. Those could stop at 0.05 eV/Å, so either may be a shelf and no true minimum.", "top_above_the_reactants_eV": {"rev-vdW-DF2": 0.73, "r²SCAN+rVV10": 0.69, "optB88-vdW": 0.89, "RPBE": 1.02, "range": "0.33 eV, 40% of their mean size (0.20 eV without RPBE)"}, "reaction_energy_eV": {"rev-vdW-DF2": 0.58, "r²SCAN+rVV10": 0.56, "optB88-vdW": 0.7, "RPBE": 0.79, "range": "0.23 eV, 35% of their mean size (0.14 eV without RPBE)", "signs": "agree"}, "rates": {"about": "By transition-state theory, at kT/h over the highest in free energy of the top and the two sides, with no tunnelling, diffusion or count of equivalent paths. Where two fragments meet, a constant is per site, and is to be multiplied by both coverages. The adsorbate's atoms vibrate harmonically on a rigid slab, with imaginary modes and those under 50 cm⁻¹ raised to that, which understates the entropy of what is loosely bound.", "°C": [200, 300, 400], "forward": {"rev-vdW-DF2_zero_point_change_to_the_top_eV": -0.2, "rev-vdW-DF2_prefactor_over_the_top_at_300_°C_per_s": "5.0e+12", "log10_rate_constant_per_s": {"rev-vdW-DF2": [7.0, 8.0, 8.8], "r²SCAN+rVV10": [7.5, 8.4, 9.1], "optB88-vdW": [5.3, 6.6, 7.6], "RPBE": [3.9, 5.5, 6.6], "range": [3.6, 2.9, 2.5], "range_without_RPBE": [2.2, 1.8, 1.5]}}, "backward": {"rev-vdW-DF2_zero_point_change_to_the_top_eV": -0.02, "rev-vdW-DF2_prefactor_over_the_top_at_300_°C_per_s": "8.1e+12", "log10_rate_constant_per_s": {"rev-vdW-DF2": [11.4, 11.7, 11.9], "r²SCAN+rVV10": [11.6, 11.9, 12.1], "optB88-vdW": [11.0, 11.4, 11.7], "RPBE": [10.6, 11.0, 11.3], "range": [1.0, 0.9, 0.8], "range_without_RPBE": [0.6, 0.5, 0.4]}}}, "in_rev-vdW-DF2": {"apart": {"cyclo[CCHCHCHCH]*": "C to 1 Co and 1 Si; C to 1 Co (×4)", "cyclo[CCCHCHCH]*": "C to 1 Co and 1 Si; C to 2 Co and 1 Si; C to 1 Si; C to 1 Co (×2)", "H*": "H to 1 Co and 1 Si"}, "along_the_path": {"before": {"eV_against_the_top_on_the_structures_mesh": -0.56, "parting_C2–H3_Å": 1.13, "bonded": "C to 1 Co and 1 Si; C to 2 Co and 1 Si; C to 1 Si; C to 1 Co (×2)"}, "top": {"eV_against_the_top_on_the_structures_mesh": 0.0, "parting_C2–H3_Å": 1.8, "bonded": "C to 1 Co and 1 Si; C to 2 Co and 1 Si; H to 1 Co; C to 1 Si; C to 1 Co (×2)"}, "after": {"eV_against_the_top_on_the_structures_mesh": -0.05, "parting_C2–H3_Å": 2.45, "bonded": "C to 1 Co and 1 Si; C to 2 Co and 1 Si; H to 1 Co; C to 1 Si; C to 1 Co (×2)"}}, "at_the_top": {"bonds_to_the_slab_Å": {"C1–Si(s)": [1.94], "C1–Co(s)": [2.07], "C2–Co(s)": [1.92, 2.2], "C2–Si(s)": [2.26], "H3–Co(s)": [1.5], "C4–Si(s)": [1.9], "C6–Co(s)": [2.19], "C8–Co(s)": [2.22]}, "own_bonds_Å": {"C1–C2": 1.45, "C2–C4": 1.51, "C4–H5": 1.09, "C4–C6": 1.49, "C6–H7": 1.09, "C1–C8": 1.5, "C6–C8": 1.41, "C8–H9": 1.09}, "bader_charge_e": -1.73, "bader_charges_e": {"C1": -0.73, "C2": -0.3, "H3": -0.07, "C4": -0.57, "H5": 0.06, "C6": -0.12, "H7": 0.06, "C8": -0.12, "H9": 0.06}, "work_function_eV": {"clean": 4.79, "with_it": 4.45}, "d_band_centre_of_the_bonded_atoms_when_clean_eV": -1.15, "largest_move_of_a_slab_atom_Å": 0.26, "wavenumbers_cm-1": "542i 217 234 293 324 396 411 438 602 655 751 764 801 827 866 937 956 1002 1045 1144 1185 1272 1369 1894 3059 3082 3110", "structure_Å": "C1 0.00 0.00 1.12; C2 -1.44 -0.17 1.13; H3 -2.68 1.10 1.43; C4 -1.77 -1.50 1.76; H5 -2.60 -1.57 2.47; C6 -0.46 -2.17 2.03; H7 -0.33 -3.02 2.70; C8 0.57 -1.27 1.67; H9 1.61 -1.37 2.00; Co(s) -0.52 -0.35 -0.85; Si(s) 1.10 1.29 0.18; Si(s) -2.06 -2.00 -0.04; Co(s) -2.86 0.55 0.05; Co(s) 0.25 -2.75 0.04"}}, "run_times": ["a search for a fragment's poses with the learned potential PET-MAD (105 atoms): 829 s on 16 vCPUs (AMD EPYC).", "a search for a step's saddles with the learned potential PET-MAD (105 atoms): 1,320 s on 16 vCPUs (AMD EPYC).", "rev-vdW-DF2 search for a saddle and its ends in our DFT code, with the learned potential PET-MAD choosing the steps (105 atoms): 692 s on 16 vCPUs (AMD EPYC).", "rev-vdW-DF2 relaxation of a slab in our DFT code (96 atoms): 26 s on 16 vCPUs (AMD EPYC).", "rev-vdW-DF2 single point on a slab in our DFT code, with a search for lower electronic states, 3 runs (96 to 105 atoms): 18 to 629 s each on 16 vCPUs (AMD EPYC).", "r²SCAN+rVV10 single point on a slab in our DFT code, with a search for lower electronic states, 2 runs (96 to 105 atoms): 173 to 244 s each on 16 vCPUs (AMD EPYC).", "optB88-vdW single point on a slab in our DFT code, with a search for lower electronic states, 2 runs (96 to 105 atoms): 42 to 66 s each on 16 vCPUs (AMD EPYC).", "RPBE single point on a slab in our DFT code, with a search for lower electronic states, 2 runs (96 to 105 atoms): 36 to 67 s each on 16 vCPUs (AMD EPYC).", "searches for saddles and their ends with a learned potential, and not DFT (105 atoms): 27 s on one shared H100.", "rev-vdW-DF2 force constants of an adsorbate by finite differences in our DFT code, 2 runs (105 atoms): 536 to 656 s each on 16 vCPUs (AMD EPYC)."]}